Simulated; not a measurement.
{"fragment": "HCO", "formula": "CHO", "face": "NiAl(110)", "about": "Part of a network of reactions for the thermal atomic layer deposition of NiAl on itself. The slab was cut from the crystal at rev-vdW-DF2's lattice (a = 2.881 Å), and is 6.2 Å thick, with its lowest 50% of atoms held and Al and Ni outermost. In rev-vdW-DF2 it had the lowest surface energy of 8 endings of 5 low-index faces that aren't polar, each in its smallest cell, at chemical potentials midway between those of the film's equilibria with its two neighbouring solids. In rev-vdW-DF2's tests of this slab with Cl, CO and an adatom, a finer k-mesh than the energies' moved an energy of adsorption by up to 0.02 eV (1.2%), a wider cell (where the site was the same) by 0.01 eV (1.1%), and more held layers by 0.04 eV (2.9%), where the percentages are of those energies' mean size.", "method": "Plane-wave PAW DFT. rev-vdW-DF2 made the structures and vibrations, from starts that learned potentials proposed, and r²SCAN+rVV10, optB88-vdW and RPBE are single points on those structures. optB88-vdW is close kin to rev-vdW-DF2, so their agreement shows little, and RPBE has no dispersion, so it binds large fragments too weakly. A star marks what is adsorbed. Each fragment is alone in its cell on a clean face, where a film that grows is crowded and rough. Energies are electronic, with no zero-point energy unless they say so. The slab is Al32Ni32, with its lowest 32 atoms held, in a cell of 0.94 nm² by 22.5 Å, with a dipole correction. Its k-mesh is 2×2 shifted for structures and 3×3 for energies, which are extrapolated from a Gaussian smearing of 0.2 eV. Each energy had a search for lower electronic states. rev-vdW-DF2's also tested for a magnet, and the other methods have spin only where it found one. Free molecules and solids were relaxed in rev-vdW-DF2 too, in cells and meshes of their own, and each method has one cutoff for them and the slab. Atoms count as bonded within 1.22 times the sum of their covalent radii plus 0.1 Å, and hollows of different stacking aren't told apart. Wavenumbers are with the slab held still, so by the reduced mass the stretch of a bond to one of its atoms is too low, by up to about half where that atom is much the lighter.", "search": "The learned potential PET-MAD relaxed 40 starts, which were made by docking it at random sites. It then tried 16 changes to the lowest. Another learned potential relaxed 48 more starts. DFT relaxed 3 of the proposed structures.", "known_errors": ["Against 9 binding energies of H, O and small molecules on Ru, Rh and Ir, derived from measurements, the mean absolute error was 0.33 eV (29% of the mean size) in rev-vdW-DF2, 0.49 (43%) in r²SCAN+rVV10, 0.33 (29%) in optB88-vdW and 0.29 (25%) in RPBE. In rev-vdW-DF2, all of them were too strong. RPBE's error is mostly that of NH₃ and two alkanes, which it binds too weakly or not at all. In rev-vdW-DF2, 7 differences between them of over 0.2 eV (0.61 on average) were 25% off, and 100% had the right sign. So rev-vdW-DF2 missed our pass mark (0.2 eV and 25%, with differences under 50% off and 85% right in sign). Trends between faces are barely tested. No measured case had a halogen, a precursor or a large ligand, or was on Mo or a compound.", "A random 75 early fragments were searched again, about three times as hard and from another seed. In rev-vdW-DF2 that found a state over 0.1 eV lower (3% of a mean formation energy) in 6 of them, by at most 0.8 eV. The larger ones among them had had about 50 to 65 starts on PET-MAD, where later ones have 112."], "first_starts_that_became_something_else_on_PET-MAD": {"CO* + H*": 2}, "formation_energy_eV": {"reaction": "CH4(g) + H2O(g) → HCO* + 2.5 H2(g)", "rev-vdW-DF2": 1.67, "r²SCAN+rVV10": 1.78, "optB88-vdW": 1.59, "RPBE": 2.26, "range": "0.67 eV, 37% of their mean size (0.19 eV without RPBE)", "signs": "agree"}, "in_rev-vdW-DF2": {"bonded": "C to 1 Al and 1 Ni; O to 1 Al", "bonds_to_the_slab_Å": {"C1–Ni(s)": [1.85], "C1–Al(s)": [2.5], "O3–Al(s)": [1.91]}, "own_bonds_Å": {"C1–H2": 1.11, "C1–O3": 1.29}, "bader_charge_e": -0.7, "bader_charges_e": {"C1": 0.51, "H2": 0.05, "O3": -1.26}, "work_function_eV": {"clean": 4.89, "with_it": 4.76}, "d_band_centre_of_the_bonded_atoms_when_clean_eV": -1.53, "largest_move_of_a_slab_atom_Å": 0.16, "poses_and_their_eV_above_it_on_the_structures_mesh": [["C to 1 Al and 1 Ni; O to 1 Al", 0.0], ["C to 1 Al and 2 Ni; O to 1 Al and 1 Ni", 0.07], ["C to 1 Al and 1 Ni; O to 1 Al", 0.21]], "structure_Å": "C1 0.00 0.00 1.66; H2 -0.20 0.59 2.58; O3 0.42 -1.19 1.89; Al(s) 0.70 -1.83 0.12; Ni(s) -0.23 0.68 -0.05"}, "run_times": ["a search for a fragment's poses with the learned potential PET-MAD (67 atoms): 112 s on 16 vCPUs (AMD EPYC).", "relaxations with a learned potential, and not DFT (67 atoms): 9 s on one shared H100.", "rev-vdW-DF2 relaxation of a slab, 4 runs (64 to 67 atoms): 23 to 80 s each on 16 vCPUs (AMD EPYC).", "rev-vdW-DF2 single point on a slab, with a search for lower electronic states, 4 runs (64 to 67 atoms): 11 to 211 s each on 16 vCPUs (AMD EPYC).", "r²SCAN+rVV10 single point on a slab, with a search for lower electronic states, 2 runs (64 to 67 atoms): 71 to 102 s each on 16 vCPUs (AMD EPYC).", "optB88-vdW single point on a slab, with a search for lower electronic states, 2 runs (64 to 67 atoms): 18 to 37 s each on 16 vCPUs (AMD EPYC).", "RPBE single point on a slab, with a search for lower electronic states, 2 runs (64 to 67 atoms): 17 to 25 s each on 16 vCPUs (AMD EPYC).", "rev-vdW-DF2 force constants of an adsorbate by finite differences in the DFT code (67 atoms): 191 s on 16 vCPUs (AMD EPYC)."]}